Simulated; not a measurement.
{"formula": "ThPb3", "space_group": "Pm-3m", "property": "orbital make-up of the electronic states", "method": {"name": "r²SCAN, with Löwdin's projections of the states", "program": "our DFT code", "known_error": "In our tests on 61 crystals, our DFT code and VASP agreed within 0.05 eV on a centre and 1 point on a share nine times in ten, but another choice of orbitals often changes a share by 10 to 60% of itself, and typically moves a centre by 0.1 eV, or by 0.3 for an early metal's d and 0.7 for a metal's p."}, "notes": ["Our DFT code projects the states on free atoms' orbitals, made orthogonal by Löwdin's method, and our own script averages over energy, so counts and shares are approximate.", "A shell's centre is the mean energy of the middle 80% of its filled states, over all its element's atoms, and its marks are the means around their 10% and 90% points. Its count includes its share of the bonds, so a formally empty shell has one too.", "Energies are from the Fermi level, and states are counted down to −12 eV, or −17 for Th 6d, Pb 6s and Pb 6p. A shell may have gaps between its marks, so its centre is a mean and needn't be a level. Weight in a distant band can pull a mark far out, and the centre too.", "Densities of states are of both spins, and are converged to about 5%, except beside narrow peaks and in dips. Those at the Fermi level are averaged over about 0.1 eV, so beside a steep edge they take in its tail.", "The rest of the states lies in shells that aren't named, such as most elements' outer s, or in no orbital, as between the atoms. Most metals' empty p shells aren't projected on, so their neighbours' counts and shares take in part of that weight.", "The d shell of Th is wide enough to take in part of the neighbours' states, so its weight in the filled states and at the Fermi level can be too high.", "The f shell of Th is empty in the free atom, so its count is mixed in from other states, and its weight in the filled states and at the Fermi level depends much on the projection.", "These states are calculated without spin–orbit coupling, which would split Pb 6p, Th 5f and Th 6d."], "caution": "The crystal's structure or ground state is in some doubt; see the notes after the results.", "structure": {"cell": {"a": 4.894}, "sites": [["Th", "1a", 0, 0, 0], ["Pb", "3c", 0, 0.5, 0.5]], "relaxed_in": "r²SCAN", "starting_structure": "a measured one from the Crystallography Open Database"}, "values": {"filled_shells": {"Th 6d": {"electrons_per_atom": 2.7, "centre_eV": -2.79, "lower_mark_eV": -8.6, "upper_mark_eV": -0.5}, "Th 5f": {"electrons_per_atom": 0.6, "centre_eV": -1.0, "lower_mark_eV": -4.2, "upper_mark_eV": -0.1}, "Pb 6s": {"electrons_per_atom": 1.6, "centre_eV": -8.6, "lower_mark_eV": -10.6, "upper_mark_eV": -4.3}, "Pb 6p": {"electrons_per_atom": 2.4, "centre_eV": -2.62, "lower_mark_eV": -7.1, "upper_mark_eV": -0.6}}, "states_at_the_fermi_level_per_eV_per_atom": 0.76, "mean_states_per_eV_per_atom_in_ranges_from_the_fermi_level": {"−1.5 to 0 eV": 0.55, "−0.3 to 0 eV": 0.59, "0 to 0.3 eV": 0.88, "0 to 1.5 eV": 0.78}, "shares_at_the_fermi_level_percent": {"Pb 6p": 47, "Th 5f": 24, "Th 6d": 19, "Pb 6s": 6, "the rest": 3}, "states_at_the_fermi_level_per_eV_per_atom_of_its_element": {"Th 6d": 0.58, "Th 5f": 0.74, "Pb 6s": 0.059, "Pb 6p": 0.48}}, "ground_state": {"method": "r²SCAN", "program": "our DFT code", "energy_above_hull_meV_per_atom": 0, "magnetic_order": "none"}, "notes_on_the_results": {"notes": ["Within 1.5 eV of the Fermi level the density of states, per eV and atom and averaged over about 0.1 eV, is highest (2.33) at the upper end of that range. Within 1.5 eV of the Fermi level it is lowest (0.20) at −0.95 eV.", "The remaining notes are on the crystal's structure and ground state.", "Spin–orbit coupling takes the ground state's density of states at the Fermi level from 0.76 to 0.95 per eV per atom. So large a change may come from a sharp peak, and is then unreliable."]}, "run_times": {"this_property": ["Our DFT code, r²SCAN single point with density of states (4 atoms, 7×7×7 k-mesh, 14×14×14 k-mesh for the density of states): 9 s on 4 vCPUs (AMD EPYC)."]}}